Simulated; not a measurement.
{"formula": "Sr3LaAl8", "space_group": "R3m", "property": "electric field gradients and quadrupole couplings", "method": {"name": "r²SCAN", "program": "dft", "known_error": "In our tests on 74 crystals, 83 quadrupole couplings of various elements lay typically 10% from the measured ones, and within 25% four times in five, though small ones can be far off."}, "notes": ["The gradients are for atoms at rest. Vzz is the tensor's principal value of largest size. A coupling is the size of eQVzz/h, for the isotope's tabulated quadrupole moment Q (Stone, IAEA, INDC(NDS)-0833, 2021). A site's number counts its element's sites in the structure's order."], "structure": {"cell": {"a": 5.82, "c": 28.409}, "sites": [["Sr", "3a", 0, 0, 0], ["Sr", "3a", 0, 0, 0.1245], ["Sr", "3a", 0, 0, 0.4992], ["La", "3a", 0, 0, 0.6242], ["Al", "3a", 0, 0, 0.3119], ["Al", "3a", 0, 0, 0.8119], ["Al", "9b", 0.166, 0.834, 0.8963], ["Al", "9b", 0.168, 0.832, 0.3944]], "relaxed_in": "r²SCAN", "starting_structure": "a calculated one from the Alexandria database"}, "values": {"sites": {"Sr1": {"Vzz_1e21_V_per_m2": 0.61, "asymmetry": 0.0, "isotope": "87Sr", "quadrupole_coupling_size_MHz": 4.49, "highest_NQR_line_MHz": 0.748}, "Sr2": {"Vzz_1e21_V_per_m2": null}, "Sr3": {"Vzz_1e21_V_per_m2": null}, "La": {"Vzz_1e21_V_per_m2": null}, "Al1": {"Vzz_1e21_V_per_m2": 1.22, "asymmetry": 0.0, "Vzz_axis": "along c", "isotope": "27Al", "quadrupole_coupling_size_MHz": 4.32, "highest_NQR_line_MHz": 1.3}, "Al2": {"Vzz_1e21_V_per_m2": 0.86, "asymmetry": 0.0, "Vzz_axis": "along c", "isotope": "27Al", "quadrupole_coupling_size_MHz": 3.04, "highest_NQR_line_MHz": 0.913}, "Al3": {"Vzz_1e21_V_per_m2": 1.13, "asymmetry": 0.29, "Vzz_axis": "at 36° to its shortest bond (to Al)", "isotope": "27Al", "quadrupole_coupling_size_MHz": 4.0, "highest_NQR_line_MHz": 1.18}, "Al4": {"Vzz_1e21_V_per_m2": 1.08, "asymmetry": 0.29, "Vzz_axis": "at 36° to its shortest bond (to Al)", "isotope": "27Al", "quadrupole_coupling_size_MHz": 3.84, "highest_NQR_line_MHz": 1.13}}}, "ground_state": {"method": "r²SCAN", "program": "dft", "energy_above_hull_meV_per_atom": 14, "magnetic_order": "none"}, "notes_on_the_results": {"notes": ["In 10²¹ V/m², Vzz comes out as +0.14 (asymmetry 0.00) at Sr2, −0.18 (asymmetry 0.00) at Sr3 and +0.55 (asymmetry 0.00) at La. That isn't given as a value, since it changes much with the k-points.", "By Löwdin's projections, Al1's p orbital along the axis of Vzz holds 0.63 electrons, and the two across it 0.76 each on average; Al3's p orbital along the axis of Vzz holds 0.63 electrons, and the two across it 0.76 each on average; Al4's p orbital along the axis of Vzz holds 0.63 electrons, and the two across it 0.76 each on average. These counts move charge from anions to cations, so they compare only between sites with like neighbours, and to about 0.03 electron. In our tests an imbalance of under 0.2 electron followed the gradient poorly.", "At Sr1, a coarser mesh of k-points may change the gradient by up to a quarter, or by 0.04 × 10²¹ V/m² where it is small."]}, "run_times": {"this_property": ["r²SCAN single point with electric field gradients (12 atoms, 864 k-points): 28 s on 16 vCPUs (Intel Xeon).", "r²SCAN single point with electric field gradients (12 atoms, 392 k-points): 23 s on 4 vCPUs (AMD EPYC).", "r²SCAN single point (12 atoms, 392 k-points): 29 s on 4 vCPUs (AMD EPYC).", "Together these used 11 vCPU-minutes."]}}